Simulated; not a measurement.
{"formula": "Ca2ZnIn", "space_group": "Fm-3m", "property": "relaxed structure and formation energy", "method": {"name": "r²SCAN", "program": "dft", "known_error": "On alloys and other crystals with few anions or none in our tests, it missed measured formation enthalpies by 0.05 eV per atom and volumes by 1.5% on average. Its competing phases and elements may have used any of our builds. Put on one zero, their energies agreed within 0.13 meV per atom in nine of ten, but about one magnetic run in fifty ended in another state."}, "notes": ["A learned potential took the relaxation's first steps, and DFT finished it. No distortion of lower symmetry was looked for, except any that an order of spins or orbitals brings, so the crystal may be unstable against one.", "The hull is built from a list of measured and predicted phases of these elements, in the same method. Most of those were relaxed by a learned potential and then loosely by DFT, which in a few left the potential's cell as it was.", "The states at the Fermi level are averaged over about 0.1 eV.", "The formation energy is relative to fcc Ca, hcp Zn and tetragonal In.", "Our list of phases has no other structure of this formula, so none was compared.", "The relaxed crystal is itself among the listed phases, one from the Materials Project."], "values": {"formation_energy_eV_per_atom": -0.411, "energy_above_hull_meV_per_atom": 30, "cohesive_energy_eV_per_atom": 2.42, "band_gap_eV": 0.0, "states_at_fermi_level_per_eV_per_atom": 0.5, "unenhanced_sommerfeld_coefficient_mJ_per_K2_per_mol_of_atoms": 1.18, "density_g_per_cm3": 4.07, "volume_Å3_per_atom": 26.53, "magnetic_order": "none", "dimensions_of_bonding": 3, "is_polar": false, "nearest_neighbours_Å": {"Ca–In": 3.25, "Ca–Zn": 3.25}, "neighbours": {"Ca": "4 In at 3.25 Å, 4 Zn at 3.25 Å and 6 Ca at 3.76 Å", "Zn": "8 Ca at 3.25 Å [cube]", "In": "8 Ca at 3.25 Å [cube]"}, "shortest_distances_of_other_pairs_Å": {"Zn–In": 3.76}, "lowest_mixture_of_other_formulas": [{"formula": "Ca2In", "space_group": "Pnma", "share_of_atoms": 0.375, "formation_energy_eV_per_atom": -0.468, "structure_is_from": "the Materials Project"}, {"formula": "CaZn2", "space_group": "Imma", "share_of_atoms": 0.375, "formation_energy_eV_per_atom": -0.318, "structure_is_from": "the Materials Project"}, {"formula": "CaIn", "space_group": "I4/mmm", "share_of_atoms": 0.25, "formation_energy_eV_per_atom": -0.586, "structure_is_from": "the Materials Project"}], "energy_above_that_mixture_meV_per_atom": 30}, "structure": {"cell": {"a": 7.515}, "sites": [["Ca", "8c", 0.25, 0.25, 0.25], ["Zn", "4a", 0, 0, 0], ["In", "4b", 0.5, 0.5, 0.5]], "relaxed_in": "r²SCAN", "before_relaxation": {"source": "a calculated one from the Alexandria database", "space_group": "Fm-3m", "cell": {"a": 7.558}, "sites": [["Ca", "8c", 0.25, 0.25, 0.25], ["Zn", "4a", 0, 0, 0], ["In", "4b", 0.5, 0.5, 0.5]]}}, "notes_on_the_results": {"notes": ["No lower state came from starting with parallel or opposed spins."]}, "run_times": {"relaxation_and_ground_state": ["The learned potential PET-MAD, first guess at the structure, which DFT may not use (4 atoms): 14 s on 4 vCPUs (AMD EPYC).", "r²SCAN single point, 8 runs: from 5 s (4 atoms, 7×7×7 k-mesh, light settings) to 13 s (8 atoms, 256 k-points, spin-polarised, light settings) on 4 vCPUs (AMD EPYC), summing to 56 s.", "r²SCAN relaxation, 2 runs (4 atoms, 4 steps): 7 s (7×7×7 k-mesh) and 11 s (2,000 k-points) on 4 vCPUs (AMD EPYC).", "r²SCAN single point with band energies (4 atoms, 432 k-points, bands at 83 k-points): 8 s on 4 vCPUs (AMD EPYC).", "Together these used 6.4 vCPU-minutes."]}}